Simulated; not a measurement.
{"formula": "TlBi2CuS4", "space_group": "Cmcm", "property": "Bader charges", "method": {"name": "r²SCAN+rVV10, with Bader's analysis of the density", "program": "our DFT code", "known_error": "In our tests on over 100 crystals, our DFT code's and VASP's mean charges of an element differed by 0.01 e in the median, and by about 0.3 e at most, in perchlorates, where our DFT code's match a calculation with all the electrons."}, "notes": ["Sites are numbered by element in the order of the structure's list, and are given only where an element's atoms differ by 0.05 e or more.", "A Bader charge is not an oxidation state: in a salt it's usually smaller, and in an alloy it also counts how the atoms share the space.", "Our own script averages the atoms' charges, and gives any maximum of the density on a bond between two like atoms of a non-metal or metalloid to those atoms.", "The values leave out spin–orbit coupling.", "The remaining notes are on the crystal's structure and ground state.", "The ground state's two gaps alone don't show whether spin–orbit coupling has inverted the bands.", "r²SCAN+rVV10 puts Cu's and Ag's filled d levels too high, so such a compound's gap is typically 0.6 to 1.1 eV too narrow, and can close.", "With spin–orbit coupling a gap in r²SCAN+rVV10 is usually too narrow, unless the bands are inverted, so it needn't be nearer the real one than the gap without."], "structure": {"cell": {"a": 4.017, "b": 13.587, "c": 14.105}, "sites": [["Tl", "4c", 0, 0.1056, 0.25], ["Bi", "8f", 0, 0.3648, 0.0596], ["Cu", "4c", 0, 0.844, 0.25], ["S", "4a", 0, 0, 0], ["S", "4c", 0, 0.4267, 0.25], ["S", "8f", 0, 0.265, 0.6152]], "relaxed_in": "r²SCAN+rVV10", "starting_structure": "a calculated one from the Alexandria database"}, "values": {"mean_charges_e": {"Tl": 0.66, "Bi": 1.37, "Cu": 0.49, "S": -0.97}, "charges_of_unlike_sites_e": {"S1": -1.01, "S2": -0.96, "S3": -0.95}, "mean_basin_volumes_Å3": {"Tl": 29.2, "Bi": 21.6, "Cu": 13.4, "S": 26.7}}, "ground_state": {"method": "r²SCAN+rVV10", "program": "our DFT code", "energy_above_hull_meV_per_atom": 14, "magnetic_order": "none"}, "run_times": {"this_property": ["Our DFT code, r²SCAN+rVV10 single point with Bader charges (16 atoms, 96 k-points): 1.8 min on 4 vCPUs (Intel Xeon)."]}}